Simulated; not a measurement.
{"title": "Diffusion of Ca through TiC, by Ti vacancies", "series": ["Ca in conducting carbides, on a metal's site", "Guests in TiC, on the Ti site"], "method": "Plane-wave PAW DFT in our DFT code, in a neutral periodic cell of the ideal crystal, of fixed size, at 0 K, with no zero-point energy or spin–orbit coupling. The learned potentials PET-MAD-S 1.6 and PET-OMat-S 1.0 proposed starting structures, and give none of the values. r²SCAN relaxed them with quicker settings: a 2×2×2 k-mesh, a smearing of 0.2 eV, coarser grids, larger cores for a host's late metals, and plane waves that fade out around 390 eV. r²SCAN's energies are single points at those structures, on a 6×6×6 mesh (interpolated from a coarser one) with that cutoff at 390 eV and a search for lower electronic and magnetic states, and are extrapolated from a smearing of 0.1 eV to none. PBEsol, RPBE and optB86b-vdW gave single points on the coarse mesh, with spin only where r²SCAN has moments and with those structures stretched to each one's own lattice, and take r²SCAN's correction for the mesh.", "search": "As the barrier was high, each potential led a search of its own. In the one that is kept, the potential found 178 forms and tried 609 paths between them. Over both, r²SCAN made 112 relaxations, screened the saddles that could matter by single points, and made 126 climbing-image elastic bands, from bent starts. No saddle's vibrations were calculated. The search allows one vacancy, within 5.6 Å of the guest, and at most one host atom on a wrong site, so it leaves out clusters of vacancies. This is diffusion through the perfect lattice, while in a real film grain boundaries are often much faster.", "definitions": "The migration barrier is the highest saddle of the lowest path found on which the guest can travel without end, over the defect's lowest form. The pair has to travel as a whole, so the vacancy must also get round the guest, or leave it and come back. A binding energy is positive where the two attract. The activation energies are the highest saddle over the lone guest on its site, with and without the cost of making the vacancy, and hold at low temperature while few guests are paired. But where a vacancy costs less than the binding energy, most guests on these sites are paired in equilibrium, so the one with equilibrium vacancies counts from the pair, and equals the migration barrier. Clusters aren't allowed for. A guest that prefers another sort of site has to pay that difference too. A removed host atom goes to a reservoir at either of two limits. Each is where the host meets that pure element (hexagonal close-packed Ti; diamond) or, if that comes first, where the other element's vacancies cost nothing. Each method has its own limits, which are named as in r²SCAN. These are outer bounds, which ignore antisites, the host's other compounds and any that the guest would form. A relaxation volume is by how much the defect would swell a free crystal, and directions are on the conventional cell's three axes.", "known_errors": "Against measurements, the main method's activation energies with equilibrium vacancies, taken at a pure element's chemical potential or midway between the two and not at these records' narrower limits, were 51% off on average (2.25 eV, and at worst 101% too high, for Mo in MoSi₂) for 10 cases in TiC, ZrC, NbC, NiAl, MoSi₂, TiSi₂, CoSi₂ and TiN, and 9 were too high. That misses our mark for the values. The other functionals erred alike. The cell's size and the search's limits explain a part. The rest, which wasn't tested, is probably that real samples are off stoichiometry, and diffuse by clusters of defects or along boundaries. So diffusion in a real film may be many decades faster. The barrier wasn't checked apart from the other terms. In tests, a final mesh 1.6 times as dense moved 9 barriers by 0.01 eV on average (0.4% of their size, and 0.03 eV at most), and 21 vacancies' formation energies by 0.03 eV on average (1.4% of their size, and 0.13 eV at most). Cells of twice the size moved 14 barriers by 0.09 eV on average (3.0% of their size, and 0.39 eV at most), and 12 vacancies' formation energies by 0.07 eV on average (2.3% of their size, and 0.29 eV at most). VASP in our DFT code's place moved 7 barriers by 0.01 eV on average (0.3% of their size, and 0.02 eV at most), and 4 vacancies' formation energies by 0.01 eV on average (0.3% of their size, and 0.02 eV at most). The search can miss a lower path or form. Of 53 routes that a test searched again, twice as hard and with other potentials, 4 ended with a saddle or a resting form over 0.1 eV lower, and 2 with one that much higher, by up to 23% of the barrier. Binding energies are less sure in proportion. The denser mesh moved 7 of them by 0.03 eV on average (9% of their size, and 0.06 eV at most), and the larger cells moved 10 by 0.04 eV (10%, and 0.14 eV at most).", "doubts": ["Some of these results are doubtful; see the notes after them."], "host": {"name": "TiC", "structure": "rock salt", "space_group": "Fm-3m (225)", "r²SCAN lattice constants, Å": [4.328, 4.328, 4.328], "r²SCAN bulk modulus, GPa": 263, "supercell": "128 sites, at least 12.24 Å from their images", "formation energy, eV per atom": {"r²SCAN": -1.04, "PBEsol": -0.93, "RPBE": -0.88, "optB86b-vdW": -0.97}, "r²SCAN mean Bader charges, e": {"Ti": 1.79, "C": -1.79}, "r²SCAN chemical potentials, in eV from the pure elements'": {"Ti-rich (where C vacancies cost nothing)": {"Ti": -1.29, "C": -0.8}, "C-rich": {"Ti": -2.09, "C": 0.0}}}, "values": {"migration barrier, eV": {"r²SCAN": 4.62, "PBEsol": 4.46, "RPBE": 4.19, "optB86b-vdW": 4.49}, "vacancy's formation energy, eV": {"against pure Ti": {"r²SCAN": 6.41, "PBEsol": 5.8, "RPBE": 5.31, "optB86b-vdW": 6.28}, "Ti-rich (where C vacancies cost nothing)": {"r²SCAN": 5.12, "PBEsol": 4.61, "RPBE": 4.05, "optB86b-vdW": 5.2}, "C-rich": {"r²SCAN": 4.32, "PBEsol": 3.94, "RPBE": 3.55, "optB86b-vdW": 4.34}}, "activation energy with equilibrium vacancies, eV": {"Ti-rich (where C vacancies cost nothing)": {"r²SCAN": 8.03, "PBEsol": 7.42, "RPBE": 6.69, "optB86b-vdW": 8.08}, "C-rich": {"r²SCAN": 7.22, "PBEsol": 6.75, "RPBE": 6.19, "optB86b-vdW": 7.22}}, "the lone vacancy": "It rebuilds itself, which gains 3.09 eV in r²SCAN with the quicker settings. Empty or shared sites: Ti, C, C. An atom of C lies off the sites, 1.49 Å from an atom of C. An atom of C lies off the sites, 1.49 Å from an atom of C.", "binding energy of the lowest pair, eV": {"r²SCAN": 1.72, "PBEsol": 1.66, "RPBE": 1.55, "optB86b-vdW": 1.61}, "activation energy at a fixed concentration of vacancies, eV": {"r²SCAN": 2.9, "PBEsol": 2.81, "RPBE": 2.64, "optB86b-vdW": 2.88}, "the path's highest hop that moves the guest": {"in which": "an atom of C moves 2.13 Å and the guest moves 1.42 Å", "its top over the lowest pair, eV": {"r²SCAN": 4.27, "PBEsol": 4.35, "RPBE": 4.14, "optB86b-vdW": 4.1}}, "directions": "That barrier is for travel in all three dimensions.", "agreement": "r²SCAN, PBEsol, RPBE and optB86b-vdW put the migration barrier from 4.19 to 4.62 eV, a spread of 9% of r²SCAN's value."}, "rates": {"about": "Each is log₁₀ of a rate in s⁻¹, as ν exp(−E/kT) with that functional's energy. ν is 12 THz, the frequency in a sine-shaped well of the limiting hop's r²SCAN height, length and mass. That leaves out the entropy and the number of equivalent hops, which can add two or more decades, and an error of 0.1 eV is 0.75 decades at 400 °C.", "one pair's passages over the highest saddle": {"100 °C": {"r²SCAN": -49.3, "PBEsol": -47.2, "RPBE": -43.5, "optB86b-vdW": -47.5}, "400 °C": {"r²SCAN": -21.5, "PBEsol": -20.3, "RPBE": -18.3, "optB86b-vdW": -20.5}, "800 °C": {"r²SCAN": -8.6, "PBEsol": -7.9, "RPBE": -6.6, "optB86b-vdW": -8.0}}}, "the lowest form, in r²SCAN": {"form": "The guest is on a site of Ti, 0.41 Å from its centre. Empty or shared sites: C (1.9 Å from the guest), C (1.9 Å from the guest), Ti (2.6 Å from the guest). An atom of C (3.1 Å from the guest) lies off the sites, 1.48 Å from an atom of C. An atom of C (3.1 Å from the guest) lies off the sites, 1.48 Å from an atom of C.", "guest's nearest atoms' distances, Å": {"C": [2.33, 2.33, 2.51, 2.51], "Ti": [3.01, 3.02, 3.02, 3.02]}, "guest's Bader charge, e": 1.29, "guest's Bader volume, Å³": 11.8, "guest's moment, μB": 0.0, "relaxation volume, Å³": 5.9, "atoms around the guest (x y z from it, Å)": "C 2.30 -0.26 0.26; C -2.30 -0.26 0.26; C 0.00 -2.50 0.26; C 0.00 -0.26 2.50; Ti 2.35 1.87 0.30; Ti -2.35 -0.30 -1.87; Ti 2.33 -0.31 -1.89; Ti -2.33 1.89 0.31; C -0.55 2.49 -1.72; C 0.55 1.73 -2.49; Ti 0.00 -2.60 -1.86; Ti 0.00 1.86 2.60; C 1.91 1.80 -1.90; C -1.91 1.90 -1.80; Ti 2.15 -2.44 0.28; Ti -2.15 -0.28 2.44; Ti 2.15 -0.27 2.44; Ti -2.15 -2.44 0.28; Ti 0.00 -2.41 2.41"}, "the highest saddle, in r²SCAN": {"on a hop in which": "an atom of C moves 1.37 Å", "guest's nearest atoms' distances, Å": {"C": [2.32, 2.32, 2.37, 2.41], "Ti": [2.99]}, "guest's Bader charge, e": 1.25, "guest's Bader volume, Å³": 11.5, "guest's moment, μB": 0.0, "relaxation volume, Å³": 11.8, "atoms around the guest (x y z from it, Å)": "C -0.13 2.31 0.19; C -0.07 -2.31 0.19; C -2.36 -0.01 0.18; C -0.08 -0.01 2.41; Ti 2.55 -0.21 -1.55; Ti -0.17 2.33 -1.97; Ti -0.10 -2.38 -1.92; C 1.26 0.78 -2.70; Ti 1.99 -2.37 0.26; Ti -2.27 2.13 0.20; Ti -2.46 -0.01 -1.94; Ti 2.05 2.36 0.24; Ti -2.29 -2.17 0.20; Ti -0.11 2.15 2.35; Ti 2.04 -0.03 2.48; Ti -0.12 -2.18 2.37; Ti -2.26 -0.01 2.36; C 1.95 1.84 -1.89"}, "path": {"about": "Energies here are r²SCAN's with the quicker settings, over form A, which is the lowest with the final ones. These hops can be repeated without end, and each round advances the guest by 2.16 Å along [0 0 1] on average.", "forms": {"A": {"energy, eV": 0.0, "form": "The guest is on a site of Ti, 0.41 Å from its centre. Empty or shared sites: C (1.9 Å from the guest), C (1.9 Å from the guest), Ti (2.6 Å from the guest). An atom of C (3.1 Å from the guest) lies off the sites, 1.48 Å from an atom of C. An atom of C (3.1 Å from the guest) lies off the sites, 1.48 Å from an atom of C."}, "B": {"energy, eV": 0.46, "form": "The guest is on a site of Ti, 0.45 Å from its centre. Empty or shared sites: C (1.9 Å from the guest), C (1.9 Å from the guest), Ti (2.6 Å from the guest). An atom of C (2.9 Å from the guest) lies off the sites, 1.5 Å from an atom of C. An atom of C (2.9 Å from the guest) lies off the sites, 1.5 Å from an atom of C."}, "C": {"energy, eV": 0.68, "form": "The guest is on a site of Ti, 0.44 Å from its centre. Empty or shared sites: C (1.9 Å from the guest), C (1.9 Å from the guest), Ti (2.6 Å from the guest), C (3.4 Å from the guest). An atom of C (2.8 Å from the guest) lies off the sites, 1.43 Å from an atom of C. An atom of C (3.1 Å from the guest) lies off the sites, 1.41 Å from an atom of C. An atom of C (3.1 Å from the guest) lies off the sites, 1.41 Å from an atom of C."}, "D": {"energy, eV": 3.54, "form": "The guest is on a site of Ti, 0.44 Å from its centre. Empty or shared sites: C (1.9 Å from the guest), C (1.9 Å from the guest), Ti (2.6 Å from the guest). An atom of C (3.0 Å from the guest) lies off the sites, 1.4 Å from an atom of C. An atom of C (4.9 Å from the guest) lies off the sites, 1.51 Å from an atom of C."}, "E": {"energy, eV": 3.38, "form": "The guest is on a site of Ti, 0.46 Å from its centre. Empty or shared sites: C (1.9 Å from the guest), C (1.9 Å from the guest), Ti (2.6 Å from the guest). An atom of C (3.0 Å from the guest) lies off the sites, 1.39 Å from an atom of C. An atom of C (5.0 Å from the guest) lies off the sites, 1.52 Å from an atom of C."}, "F": {"energy, eV": 4.13, "form": "The guest is on a site of Ti, 0.26 Å from its centre. Empty or shared sites: C (1.9 Å from the guest), C (2.0 Å from the guest), Ti (4.2 Å from the guest). An atom of C (3.1 Å from the guest) lies off the sites, 1.51 Å from an atom of C. An atom of C (4.9 Å from the guest) lies off the sites, 1.47 Å from an atom of C."}, "G": {"energy, eV": 3.15, "form": "The guest is on a site of Ti, 0.13 Å from its centre. Empty or shared sites: C (2.1 Å from the guest), C (2.1 Å from the guest), Ti (4.3 Å from the guest). An atom of C (2.2 Å from the guest) lies off the sites, 1.48 Å from an atom of C. An atom of C (5.0 Å from the guest) lies off the sites, 1.48 Å from an atom of C."}, "H": {"energy, eV": 3.27, "form": "The guest is on a site of Ti, 0.14 Å from its centre. Empty or shared sites: C (2.1 Å from the guest), C (2.1 Å from the guest), Ti (4.3 Å from the guest). An atom of C (2.2 Å from the guest) lies off the sites, 1.48 Å from an atom of C. An atom of C (4.9 Å from the guest) lies off the sites, 1.47 Å from an atom of C."}, "I": {"energy, eV": 3.22, "form": "The guest is on a site of Ti, 0.13 Å from its centre. Empty or shared sites: C (2.1 Å from the guest), C (2.1 Å from the guest), Ti (4.3 Å from the guest). An atom of C (2.2 Å from the guest) lies off the sites, 1.48 Å from an atom of C. An atom of C (4.9 Å from the guest) lies off the sites, 1.48 Å from an atom of C."}, "J": {"energy, eV": 4.01, "form": "The guest is on a site of Ti, 0.25 Å from its centre. Empty or shared sites: C (2.0 Å from the guest), C (2.0 Å from the guest), Ti (4.2 Å from the guest). An atom of C (3.1 Å from the guest) lies off the sites, 1.51 Å from an atom of C. An atom of C (4.9 Å from the guest) lies off the sites, 1.45 Å from an atom of C."}, "K": {"energy, eV": 3.92, "form": "The guest is on a site of Ti, 0.24 Å from its centre. Empty or shared sites: C (2.0 Å from the guest), C (2.1 Å from the guest), Ti (4.2 Å from the guest), C (4.7 Å from the guest). An atom of C (3.1 Å from the guest) lies off the sites, 1.51 Å from an atom of C. An atom of C (3.9 Å from the guest) lies off the sites, 1.46 Å from an atom of C. An atom of C (4.8 Å from the guest) lies off the sites, 1.48 Å from an atom of C."}, "L": {"energy, eV": 4.24, "form": "The guest is on a site of Ti, 0.21 Å from its centre. Empty or shared sites: C (2.0 Å from the guest), C (2.0 Å from the guest), Ti (4.2 Å from the guest), C (4.7 Å from the guest). An atom of C (3.6 Å from the guest) lies off the sites, 1.49 Å from an atom of C. An atom of C (3.9 Å from the guest) lies off the sites, 1.45 Å from an atom of C. An atom of C (4.7 Å from the guest) lies off the sites, 1.49 Å from an atom of C."}, "M": {"energy, eV": 1.58, "form": "The guest is on a site of Ti, 0.18 Å from its centre. Empty or shared sites: C (2.0 Å from the guest), Ti (4.2 Å from the guest), C (4.7 Å from the guest). An atom of C (3.8 Å from the guest) lies off the sites, 1.44 Å from an atom of C. An atom of C (4.7 Å from the guest) lies off the sites, 1.49 Å from an atom of C."}, "N": {"energy, eV": 1.53, "form": "The guest is on a site of Ti, 0.16 Å from its centre. Empty or shared sites: C (2.0 Å from the guest), Ti (4.2 Å from the guest), C (4.7 Å from the guest). An atom of C (3.7 Å from the guest) lies off the sites, 1.45 Å from an atom of C. An atom of C (4.0 Å from the guest) lies off the sites, 1.49 Å from an atom of C."}, "O": {"energy, eV": 1.54, "form": "The guest is on a site of Ti, 0.16 Å from its centre. Empty or shared sites: C (2.0 Å from the guest), Ti (4.2 Å from the guest), C (4.7 Å from the guest). An atom of C (3.9 Å from the guest) lies off the sites, 1.52 Å from an atom of C. An atom of C (4.8 Å from the guest) lies off the sites, 1.47 Å from an atom of C."}, "P": {"energy, eV": 0.05, "form": "The guest is on a site of Ti, 0.25 Å from its centre. Empty or shared sites: C (1.9 Å from the guest), Ti (2.9 Å from the guest), C (4.7 Å from the guest). An atom of C (2.7 Å from the guest) lies off the sites, 1.46 Å from an atom of C. An atom of C (3.3 Å from the guest) lies off the sites, 1.49 Å from an atom of C."}, "Q": {"energy, eV": 1.64, "form": "The guest is on a site of Ti, 0.33 Å from its centre. Empty or shared sites: C (1.9 Å from the guest), Ti (2.8 Å from the guest). An atom of C (3.7 Å from the guest) lies off the sites, 1.49 Å from an atom of C."}, "R": {"energy, eV": 1.5, "form": "The guest lies off the sites, 1.37 Å from the nearest. Empty or shared sites: C (1.4 Å from the guest), Ti (1.4 Å from the guest), C (1.7 Å from the guest), Ti (1.7 Å from the guest). An atom of C (2.4 Å from the guest) lies off the sites, 1.41 Å from an atom of C. An atom of C (2.4 Å from the guest) lies off the sites, 1.49 Å from an atom of C."}}, "hops": [{"from": "A", "to": "B", "in which": "an atom of C moves 1.15 Å", "top, eV": 0.57}, {"from": "B", "to": "C", "in which": "an atom of C moves 0.62 Å", "top, eV": 0.9}, {"from": "C", "to": "D", "in which": "an atom of C moves 2.18 Å", "top, eV": 3.66}, {"from": "D", "to": "E", "in which": "an atom of C moves 1.61 Å", "top, eV": 4.13}, {"from": "E", "to": "F", "in which": "an atom of Ti moves 1.83 Å", "top, eV": 4.33}, {"from": "F", "to": "G", "in which": "an atom of C moves 1.89 Å", "top, eV": 4.51}, {"from": "G", "to": "H", "in which": "an atom of C moves 1.23 Å", "top, eV": 3.83}, {"from": "H", "to": "I", "in which": "an atom of C moves 1.23 Å", "top, eV": 3.97}, {"from": "I", "to": "J", "in which": "an atom of C moves 1.88 Å", "top, eV": 4.49}, {"from": "J", "to": "K", "in which": "an atom of C moves 1.37 Å", "top, eV": 4.56}, {"from": "K", "to": "L", "in which": "an atom of C moves 0.74 Å", "top, eV": 4.47}, {"from": "L", "to": "M", "in which": "an atom of C moves 1.8 Å", "top, eV": 4.57}, {"from": "M", "to": "N", "in which": "an atom of C moves 1.06 Å", "top, eV": 1.96}, {"from": "N", "to": "O", "in which": "an atom of C moves 1.2 Å", "top, eV": 2.03}, {"from": "O", "to": "M", "in which": "an atom of C moves 1.1 Å", "top, eV": 1.91}, {"from": "M", "to": "L", "in which": "an atom of C moves 1.8 Å", "top, eV": 4.57}, {"from": "L", "to": "K", "in which": "an atom of C moves 0.74 Å", "top, eV": 4.47}, {"from": "K", "to": "J", "in which": "an atom of C moves 1.37 Å", "top, eV": 4.56}, {"from": "J", "to": "I", "in which": "an atom of C moves 1.88 Å", "top, eV": 4.49}, {"from": "I", "to": "H", "in which": "an atom of C moves 1.23 Å", "top, eV": 3.97}, {"from": "H", "to": "G", "in which": "an atom of C moves 1.23 Å", "top, eV": 3.83}, {"from": "G", "to": "F", "in which": "an atom of C moves 1.89 Å", "top, eV": 4.51}, {"from": "F", "to": "E", "in which": "an atom of Ti moves 1.83 Å", "top, eV": 4.33}, {"from": "E", "to": "D", "in which": "an atom of C moves 1.61 Å", "top, eV": 4.13}, {"from": "D", "to": "C", "in which": "an atom of C moves 2.18 Å", "top, eV": 3.66}, {"from": "C", "to": "B", "in which": "an atom of C moves 0.62 Å", "top, eV": 0.9}, {"from": "B", "to": "A", "in which": "an atom of C moves 1.15 Å", "top, eV": 0.57}, {"from": "A", "to": "P", "in which": "an atom of C moves 2.62 Å", "top, eV": 1.93}, {"from": "P", "to": "Q", "in which": "an atom of C moves 1.88 Å", "top, eV": 2.39}, {"from": "Q", "to": "R", "in which": "an atom of C moves 2.13 Å and the guest moves 1.42 Å", "top, eV": 4.28}, {"from": "R", "to": "R", "in which": "an atom of C moves 1.19 Å and an atom of C moves 1.19 Å", "top, eV": 2.2}, {"from": "R", "to": "Q", "in which": "an atom of C moves 2.13 Å and the guest moves 1.42 Å", "top, eV": 4.28}, {"from": "Q", "to": "P", "in which": "an atom of C moves 1.88 Å", "top, eV": 2.39}, {"from": "P", "to": "A", "in which": "an atom of C moves 2.62 Å", "top, eV": 1.93}]}, "notes_on_the_results": {"doubts": ["A host atom's hop limits the path, and atoms can take wrong sites well under its top. Cycles with two host atoms on wrong sites weren't tried, so the barrier is an upper bound.", "The search stopped with hops still untried that might give a lower path."]}, "run_times": ["r²SCAN relaxation of the perfect supercell, in our DFT code (128 atoms): 61 s on 16 vCPUs (AMD EPYC).", "r²SCAN single points at the full cutoff, on the fine mesh with a search for lower electronic states, and on the coarse mesh, in our DFT code, 2 runs (127 to 128 atoms): 325 to 355 s each on 32 vCPUs (AMD EPYC).", "single points in PBEsol, RPBE, optB86b-vdW, in our DFT code, 2 runs (127 to 128 atoms): 92 to 114 s each on 8 vCPUs (AMD EPYC).", "relaxations of a reference crystal or molecule in each functional, in our DFT code, 8 runs (2 to 8 atoms): 4 to 15 s each on 8 vCPUs (AMD EPYC, Intel Xeon 6975P-C).", "a search for forms and paths with the learned potential PET-OMat-S 1.0, which only proposes structures (127 atoms): 6,398 s on 8 vCPUs (Intel Xeon).", "a stretch of the search for the lowest path, which is many r²SCAN relaxations and elastic bands, in our DFT code, 2 runs (127 atoms): 712 to 2,052 s each on one H100.", "a search for forms and paths with the learned potential PET-MAD-S 1.6, which only proposes structures (127 atoms): 17,564 s on 8 vCPUs (Intel Xeon).", "r²SCAN single points at the full cutoff, on the fine mesh with a search for lower electronic states, and on the coarse mesh, in our DFT code, 7 runs (127 to 128 atoms): 27 to 45 s each on one H100.", "single points in PBEsol, RPBE, optB86b-vdW, in our DFT code, 2 runs (127 to 128 atoms): 9 to 57 s each on one H100.", "a search for single sites' forms with the learned potential PET-OMat-S 1.0, which only proposes structures, 2 runs (127 to 128 atoms): 74 to 456 s each on 4 vCPUs (AMD EPYC).", "r²SCAN relaxations of one site, in our DFT code, 2 runs (127 to 128 atoms): 93 to 619 s each on 8 vCPUs (AMD EPYC, Intel Xeon 6975P-C)."]}